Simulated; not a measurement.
{"formula": "VS2", "space_group": "P-3m1", "property": "dilute substitutional solute", "of": {"solute": "Si"}, "method": {"name": "r²SCAN+rVV10 supercell, relaxed in a fixed cell and corrected for its strain", "program": "dft", "known_error": "In pure non-magnetic metals, plain r²SCAN missed 22 measured heats of solution by 0.13 eV on average and up to 0.5, 32 changes of volume by 0.6 Å³ and up to 3.8, with transition metals' the worst, and 18 bindings with a vacancy by 0.07 eV and up to 0.2, and all three heats at saturation were 0.3 to 0.7 eV too high; no compound was checked; no magnet was checked in this functional."}, "notes": ["One atom of Si took the place of one of V or S in a ferromagnetic supercell of 54 atoms that repeats every 9.8 Å, and the atoms were relaxed in the fixed cell. Each of two unlike sites was calculated.", "The remaining notes are on the crystal's structure and ground state.", "A real form can lie above another if it is made at high pressure or temperature. DFT can also misrank two forms, as r²SCAN puts rutile above anatase, and hcp Co above bcc.", "r²SCAN+rVV10 can give a metal moments that are too large, or that the real one lacks, and can choose the wrong order."], "caution": "Some of these results are doubtful; see the notes after them.", "values": {"replaces": "V", "heat_of_solution_from_its_element_eV": -1.81, "chemical_potential_of_the_replaced_atom_for_that_heat_from_its_element_eV": -3.08, "heat_of_solution_at_saturation_eV": 0.34, "change_of_volume_Å3_per_solute_atom": 4.6}, "structure": {"cell": {"a": 3.257, "c": 5.747}, "sites": [["V", "1a", 0, 0, 0], ["S", "2d", "1/3", "2/3", 0.2472]], "relaxed_in": "r²SCAN+rVV10", "starting_structure": "a calculated one from the Materials Project"}, "ground_state": {"method": "r²SCAN+rVV10", "program": "dft", "energy_above_hull_meV_per_atom": 27, "magnetic_order": "ferromagnetic", "kind_of_order_is_decided_in_this_method": false}, "notes_on_the_results": {"notes": ["Its heat of solution on V is −1.81 eV, counted from Si (space group Fd-3m), so dissolving it gives off heat. By these energies the host lies above a mixture of other phases, and so can't grow in equilibrium. The conditions that those would set stand in for its growth, with a chemical potential, counted from the element at 0 K, of −3.08 eV for V. The heat would be 1.46 eV on S. At saturation the heat on V is 0.34 eV, with chemical potentials, counted from the elements at 0 K, of −2.14 eV for Si and −3.08 eV for V, in equilibrium with solid VS₄ from the Materials Project, solid V₅S₈ from the Materials Project and solid SiS₂ from the Materials Project. The higher the heat at saturation, the less dissolves. The host lies 27 meV per atom above its competing phases of other formulas, and is taken as level with them for the chemical potentials, which is a convention: setting them by the host and some of those phases could move a heat by many times that much.", "With the Si on V, relaxing moves the nearest atoms: 6 S by 0.08 Å inwards on average. The Si ends 0.04 Å off the site, and as nearest neighbours has 6 S at 2.25 to 2.29 Å. By the cell's stress and the host's bulk modulus, each atom of Si would swell the crystal by 4.6 Å³, or 26% of a mean atom's volume. The solute is set against the supercell relaxed without it, which lies 0.17 eV under the undistorted crystal. The Si has next to no moment. It changes the crystal's net moment by −0.84 μB.", "On S the Si would change the volume by +9.4 Å³, ends 1.70 Å off the site, and has 3 S at 2.23 Å.", "No site between the atoms was calculated. Each cell was relaxed again after the Si had been pushed 0.3 Å off its place, so that no symmetry could hold it. That lowered the cell's energy by 0.19 eV for the lone Si on V, and the results above are for that form. A lower form may still have been missed. Zero-point motion and the entropy of vibrations are left out.", "Only the neutral solute was calculated. The host's bands only touch or overlap slightly, so the real crystal may have a gap, and a charged solute may then cost less.", "The remaining notes are on the crystal's structure and ground state.", "Another structure of this formula, one from the Materials Project in space group P6_3/mmc, lies 13 meV per atom below the crystal.", "The magnetic order is undecided, since the lowest states are too close to rank with confidence.", "The V ions lie on a symmetry axis and, by a rough count from the net moment, may have their d level partly filled, and no run started from a Jahn–Teller distortion that alternates from ion to ion. So r²SCAN+rVV10 could have missed a gap that needs such a distortion, or an order of the orbitals or charges.", "The ground state's bands, in r²SCAN+rVV10, touch or overlap only slightly, and that functional can close a real gap."]}, "run_times": {"this_property": ["Choice of a supercell: 4 s on 16 vCPUs (AMD EPYC).", "r²SCAN+rVV10 single point (3 atoms, 2,592 k-points, spin-polarised): 26 s on 16 vCPUs (AMD EPYC).", "r²SCAN+rVV10 single point, 7 runs (spin-polarised): from 24 s (3 atoms, 2,592 k-points) to 5.5 min (54 atoms, 144 k-points) on 16 vCPUs (AMD EPYC), summing to 18 min.", "r²SCAN+rVV10 relaxation in a fixed cell, 7 runs (54 atoms, 18 k-points, spin-polarised): from 29 s (4 steps) to 6.1 min (23 steps) on 16 vCPUs (AMD EPYC), summing to 17 min.", "Together these used 9.4 vCPU-hours.", "Its runs, timed or not, include those on the perfect crystal, but not any shared ones behind its elements' energies and its competing phases."]}}